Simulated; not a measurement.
{"formula": "PtCu", "space_group": "R-3m", "property": "phonon spectrum", "method": {"name": "harmonic phonons by finite displacements in r²SCAN", "program": "The DFT code for the forces and phonopy 4.13 for the interpolation, with our own scripts for the force constants and sums", "known_error": "In our tests on crystals that r²SCAN makes metals without moments, the entropy at 298 K was typically 2% from the measured one and at worst 13% too low (13 crystals), the highest optical frequency at Γ, without any longitudinal shift, typically 4% and at worst 14% (14), and the zone's boundary wasn't tested."}, "notes": ["The force constants are from frozen waves at 8 distinct wavevectors, on a superlattice that is at least 10 Å across.", "The electrons are smeared by 0.15 eV, which weakens any anomaly that comes from the Fermi surface.", "The sums over the modes are given whether or not the crystal survives to each temperature, and leave out anharmonicity, thermal expansion and the electrons' part.", "The k-points can move a metal's low modes far: in our tests a denser mesh raised one by half in one metal, and made a large imaginary one real in another.", "An instability that the Fermi surface causes between the calculated wavevectors could be missed, as could a weak one to a uniform strain.", "The Debye temperature is that of a Debye spectrum with the same mean frequency, and can lie far from the usual one, which rests on the sound waves.", "The dispersion's lines are in the reciprocal axes of the conventional cell, and run from Γ up to the wave that doubles the primitive cell. A point with * is interpolated, which is least sure for the lowest branches, and can make a real mode imaginary.", "Wavevectors q are in the reciprocal axes of the conventional cell.", "The values leave out spin–orbit coupling."], "caution": "The crystal's structure or ground state is in some doubt; see the notes after the results.", "values": {"has_imaginary_modes": false, "highest_frequency_cm-1": 240, "optical_frequencies_at_gamma_cm-1": [113, 113, 240], "frequencies_at_zone_boundary_cm-1": {"q = (0, 0, 3/2)": [53, 53, 102, 102, 125, 222], "q = (0, 1/2, 1)": [77, 98, 146, 154, 193, 233], "q = (1/2, 0, 1/2)": [117, 124, 128, 161, 192, 210]}, "dispersion_cm-1": {"(ζ, 0, 0)": {"ζ = 0": [0, 0, 0, 113, 113, 240], "ζ = 3/8*": [92, 100, 136, 158, 180, 219], "ζ = 3/4": [81, 95, 116, 141, 153, 224], "ζ = 9/8*": [54, 74, 99, 112, 130, 227], "ζ = 3/2": [77, 98, 146, 154, 193, 233]}, "(ζ, ζ, 0)": {"ζ = 0": [0, 0, 0, 113, 113, 240], "ζ = 1/6*": [64, 92, 133, 142, 160, 224], "ζ = 1/4": [84, 126, 150, 152, 179, 214], "ζ = 1/3*": [88, 139, 143, 168, 169, 216], "ζ = 1/2": [77, 98, 146, 154, 193, 233]}, "(0, 0, ζ)": {"ζ = 0": [0, 0, 0, 113, 113, 240], "ζ = 3/8*": [19, 19, 44, 112, 112, 238], "ζ = 3/4*": [35, 35, 84, 108, 108, 233], "ζ = 9/8*": [48, 48, 104, 104, 113, 225], "ζ = 3/2": [53, 53, 102, 102, 125, 222]}}, "density_of_states": {"bin_width_cm-1": 20, "percent_of_modes": [0, 1, 2, 7, 13, 12, 16, 16, 11, 4, 4, 12]}, "mean_frequency_cm-1": 141, "mean_frequency_by_element_cm-1": {"Pt": 126, "Cu": 156}, "debye_temperature_of_the_mean_frequency_K": 271, "widest_gap_cm-1": 17, "branch_groups": [{"branches": 5, "range_cm-1": [0, 193], "kinetic_energy_percent": {"Pt": 56, "Cu": 44}}, {"branches": 1, "range_cm-1": [210, 240], "kinetic_energy_percent": {"Cu": 80, "Pt": 20}}], "zero_point_energy_meV_per_atom": 26.3, "vibrational_free_energy_meV_per_atom": {"50 K": 26, "100 K": 21, "200 K": 0, "298 K": -33, "600 K": -178, "1000 K": -430}, "vibrational_entropy_J_per_K_mol_atoms": {"50 K": 3.9, "100 K": 13.2, "200 K": 27.5, "298 K": 36.8, "600 K": 53.9, "1000 K": 66.5}, "isochoric_heat_capacity_J_per_K_mol_atoms": {"50 K": 8.6, "100 K": 17.7, "200 K": 22.7, "298 K": 23.9, "600 K": 24.7, "1000 K": 24.8}, "isochoric_specific_heat_at_298_K_J_per_g_K": 0.185, "mean_on_site_force_constant_N_per_m": {"Pt": 208, "Cu": 100}, "rms_displacement_along_one_axis_at_298_K_Å": {"Pt": 0.064, "Cu": 0.086}, "rms_displacement_along_one_axis_at_0_K_Å": {"Pt": 0.028, "Cu": 0.044}, "rms_displacement_by_axis_at_298_K_Å": {"Pt": {"c": 0.073, "perpendicular to c": 0.059}, "Cu": {"c": 0.069, "perpendicular to c": 0.094}}}, "measured": ["Measured: Debye temperature 314 K (from the low-temperature heat capacity, on a sample with 50.44 at.% Pt)."], "structure": {"cell": {"a": 2.72, "c": 12.748}, "sites": [["Pt", "3a", 0, 0, 0], ["Cu", "3b", 0, 0, 0.5]], "relaxed_in": "r²SCAN", "starting_structure": "a calculated one from the Materials Project"}, "ground_state": {"method": "r²SCAN", "program": "dft", "energy_above_hull_meV_per_atom": 0, "magnetic_order": "none"}, "notes_on_the_results": {"notes": ["The zone's boundary is listed only where a wave doubles the cell. The softest mode there has 100% of its kinetic energy on Pt, and moves the atoms mostly perpendicular to c. Pt moves furthest.", "The remaining notes are on the crystal's structure and ground state.", "Learned potentials relaxed some other structures of this formula and put them higher, and DFT didn't calculate them, so one may still be lower."]}, "run_times": {"this_property": ["r²SCAN single point (2 atoms, 10,976 k-points): 7 s on 4 vCPUs (AMD EPYC).", "r²SCAN single point, 19 runs: from 24 s (2 atoms, 10,976 k-points) to 4.5 min (8 atoms, 2,744 k-points) on 16 vCPUs, summing to 30 min.", "phonopy, phonon spectrum and thermal properties from given force constants (2 atoms): 2 s on 4 vCPUs (Intel Xeon).", "phonopy, phonon density of states from given force constants (2 atoms): 1 s on 4 vCPUs (Intel Xeon).", "phonopy, phonon dispersion from given force constants (2 atoms): 1 s on 4 vCPUs (Intel Xeon).", "Together these used 8.0 vCPU-hours."]}}